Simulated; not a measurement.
{"formula": "TlCuO", "space_group": "I-4m2", "property": "orbital make-up of the electronic states", "method": {"name": "r²SCAN, with Löwdin's projections of the states", "program": "our DFT code", "known_error": "In our tests on 61 crystals, our DFT code and VASP agreed within 0.05 eV on a centre and 1 point on a share nine times in ten, but another choice of orbitals often changes a share by 10 to 60% of itself, and typically moves a centre by 0.1 eV, or by 0.3 for an early metal's d and 0.7 for a metal's p."}, "notes": ["Our DFT code projects the states on free atoms' orbitals, made orthogonal by Löwdin's method, and our own script averages over energy, so counts and shares are approximate.", "A shell's centre is the mean energy of the middle 80% of its filled states, over all its element's atoms, and its marks are the means around their 10% and 90% points. Its count includes its share of the bonds, so a formally empty shell has one too.", "What a shell has below the lowest energy that is counted, as in the 2s bands of N, O and F, is left out, so its count can be short.", "Energies are from the valence-band top, and states are counted down to −12 eV, or −17 for Tl 6s. A shell may have gaps between its marks, so its centre is a mean and needn't be a level. Weight in a distant band can pull a mark far out, and the centre too.", "The shares of the highest filled and the lowest empty state are means over any states that are degenerate with them. Those within 0.3 eV can differ, since a flatter band nearby can outweigh that state.", "The rest of the states lies in shells that aren't named, such as most elements' outer s, or in no orbital, as between the atoms. Most metals' empty p shells aren't projected on, so their neighbours' counts and shares take in part of that weight.", "These states are calculated without spin–orbit coupling, which would split Tl 6p.", "The remaining notes are on the crystal's structure and ground state.", "r²SCAN binds monovalent Cu in oxides too weakly against divalent Cu and the metal, by about 0.1 eV for each Cu atom in our test against measurement. So it makes Cu₂O unstable against CuO and Cu, though the real one is stable.", "r²SCAN puts Cu's and Ag's filled d levels too high, so such a compound's gap is typically 0.8 to 1.5 eV too narrow, and can close.", "With spin–orbit coupling a gap in r²SCAN is usually too narrow, so it needn't be nearer the real one than the gap without."], "structure": {"cell": {"a": 8.64, "c": 6.106}, "sites": [["Tl", "8i", 0.2899, 0, 0.0022], ["Cu", "8g", 0.353, 0.353, 0], ["O", "8i", 0.2849, 0, 0.4039]], "relaxed_in": "r²SCAN", "starting_structure": "a calculated one, made by putting other elements into a structure from the Materials Project or the Crystallography Open Database and relaxing it with the learned potential PET-OMat"}, "values": {"filled_shells": {"Tl 6s": {"electrons_per_atom": 1.7, "centre_eV": -4.64, "lower_mark_eV": -6.9, "upper_mark_eV": -1.1}, "Tl 6p": {"electrons_per_atom": 1.0, "centre_eV": -3.44, "lower_mark_eV": -6.5, "upper_mark_eV": -0.7}, "Cu 3d": {"electrons_per_atom": 9.6, "centre_eV": -1.86, "lower_mark_eV": -3.9, "upper_mark_eV": -0.7}, "O 2p": {"electrons_per_atom": 5.0, "centre_eV": -3.86, "lower_mark_eV": -6.3, "upper_mark_eV": -0.7}}, "shares_within_0.3_eV_of_the_valence_band_top_percent": {"Cu 3d": 44, "O 2p": 32, "Tl 6s": 11, "Tl 6p": 5, "the rest": 7}, "shares_within_0.3_eV_of_the_conduction_band_bottom_percent": {"Tl 6p": 65, "Cu 3d": 13, "O 2p": 8, "Tl 6s": 2, "the rest": 13}, "shares_of_the_highest_filled_state_percent": {"Cu 3d": 47, "O 2p": 26, "Tl 6s": 15, "Tl 6p": 3, "the rest": 10}, "shares_of_the_lowest_empty_state_percent": {"Tl 6p": 62, "Cu 3d": 14, "O 2p": 8, "Tl 6s": 1, "the rest": 14}}, "ground_state": {"method": "r²SCAN", "program": "our DFT code", "energy_above_hull_meV_per_atom": 16, "magnetic_order": "none"}, "run_times": {"this_property": ["Our DFT code, r²SCAN single point with density of states (12 atoms, 6×6×6 k-mesh, 11×11×11 k-mesh for the density of states): 49 s on 16 vCPUs (Intel Xeon)."]}}